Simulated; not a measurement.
{"formula": "Ba4SrAl5Sn", "space_group": "P-6m2", "property": "Mössbauer parameters", "of": {"nucleus": "119Sn"}, "method": {"name": "r²SCAN", "program": "dft", "known_error": "In our tests its isomer shifts missed 27 measured ones by 0.12 mm/s on average, and its splittings were typically a quarter off, and too large for tin(II)."}, "notes": ["The parameters are for atoms at rest. Velocities are for the γ ray of 23.87 keV. The splitting has the sign of eQVzz, for the excited level's tabulated quadrupole moment Q of −132 mb (Stone, IAEA, INDC(NDS)-0833, 2021).", "The isomer shift is against CaSnO₃ or SnO₂, from the density at the nucleus by a straight line that is fitted to the measured shifts of 27 sites. How well it ranks similar crystals hasn't been tested.", "Spin–orbit coupling is left out, which can move the gradients at and beside Sn. In our tests it moved some heavy elements' by next to nothing, and Bi's in Bi₂Se₃ by over half."], "values": {"sites": {"Sn": {"isomer_shift_mm_per_s": 1.91, "quadrupole_splitting_mm_per_s": 0.01}}}, "structure": {"cell": {"a": 6.004, "c": 11.145}, "sites": [["Ba", "2g", 0, 0, 0.3265], ["Ba", "2h", "1/3", "2/3", 0.1987], ["Sr", "1e", "2/3", "1/3", 0], ["Al", "2i", "2/3", "1/3", 0.3216], ["Al", "3k", 0.4903, 0.5097, 0.5], ["Sn", "1a", 0, 0, 0]], "relaxed_in": "r²SCAN", "starting_structure": "a calculated one from the Open Quantum Materials Database"}, "ground_state": {"method": "r²SCAN", "program": "dft", "energy_above_hull_meV_per_atom": 0, "magnetic_order": "none"}, "notes_on_the_results": {"notes": ["At Sn, a coarser mesh of k-points changes the quadrupole splitting by 0.01 mm/s.", "So its gradient, in 10²¹ V/m², isn't given as a value: Vzz = −0.158 along c (towards a neighbouring Ba) and η = 0.", "By Löwdin's projections, Sn's valence shell holds 1.40 s and 3.21 p electrons, of which the p orbital along the axis of Vzz holds 1.01 electrons, and the two across it 1.10 each on average. These counts move charge from anions to cations, so they compare only between sites with like neighbours, and to about 0.03 electron. In our tests an imbalance of under 0.2 electron followed the gradient poorly. In a few test crystals an s electron was worth about +3.6 mm/s of shift, and a p electron −0.4."]}, "run_times": {"this_property": ["r²SCAN single point with electric field gradients (11 atoms, 726 k-points): 13 s on 16 vCPUs (AMD EPYC).", "r²SCAN single point with electric field gradients (11 atoms, 320 k-points): 25 s on 4 vCPUs (AMD EPYC).", "r²SCAN single point (11 atoms, 320 k-points): 32 s on 4 vCPUs (AMD EPYC).", "Together these used 7.3 vCPU-minutes."]}}